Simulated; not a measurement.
{"formula": "Ca3Cr2Si3O12", "space_group": "Ia-3d", "property": "a calculation that gave no result", "of": {"calculation": "magnetocrystalline anisotropy", "settings": {"functional": "r2SCAN", "self-consistent": false}}, "method": {"name": "magnetocrystalline anisotropy, for the crystal as relaxed in r²SCAN+U (U = 1 eV on Cr)", "program": "dft"}, "notes": ["The remaining notes are on the crystal's structure and ground state.", "In our tests on oxides, the gap in r²SCAN with a U missed measured ones by 0.5 eV on average, and was about as often too wide as too narrow.", "r²SCAN+U can choose the wrong magnetic order, or give one to a crystal that really has none."], "structure": {"cell": {"a": 12.008}, "sites": [["Ca", "24c", 0.125, 0, 0.25], ["Cr", "16a", 0, 0, 0], ["Si", "24d", 0.375, 0, 0.25], ["O", "96h", 0.0392, 0.0479, 0.6545]], "relaxed_in": "r²SCAN+U (U = 1 eV on Cr)", "starting_structure": "a measured one from the Crystallography Open Database"}, "ground_state": {"method": "r²SCAN+U", "program": "dft", "energy_above_hull_meV_per_atom": 0, "magnetic_order": "antiferromagnetic"}, "notes_on_the_results": {"notes": ["The anisotropy is not settled, since the spins' response to spin–orbit coupling comes out unstable. An unstable response may be the method's fault, or the calculated collinear order may be no minimum."]}, "run_times": {"this_calculation": ["r²SCAN single point with force-theorem magnetic anisotropy, stopped by an error, 3 runs (80 atoms, 3×3×3 k-mesh, spin-polarised): 2.8 to 4.2 min each on 16 vCPUs (AMD EPYC), summing to 9.9 min."]}}